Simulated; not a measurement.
{"material": "amorphous Ta₆₃La₂₁Hf₁₆ oxide", "family": "amorphous high-κ oxides", "design": {"base": "Ta", "second": "La", "second_percent": 21, "third": "Hf", "third_percent": 16, "fourth": null, "fourth_percent": 0, "nitrogen": 0}, "nominal_atomic_percent": {"Hf": 4.98, "La": 6.54, "O": 68.85, "Ta": 19.63}, "method": "One cell of this glass, which learned potentials quenched from the melt and DFT then relaxed. One cell's values scatter about the glass's. Springs kept the hot anions from pairing. So fast a quench leaves more disorder than a real glass has, and the composition may really crystallise or unmix. VASP then calculated the cells in r²SCAN+rVV10 at one k-point, without spin. A cell counts as relaxed if no force is over 0.15 eV/Å. A learned potential proposes how the ions follow a strain or a field, and directions in which it slides are pinned. That can leave one cell's modulus a fifth too high. The moduli are Voigt's averages, an upper bound. Neighbours are counted within 1.32 times the cation's usual distance to its three nearest anions, and their means are over the cations. The mean bond length averages each kind of bond's median. The formation energy is from the elements' crystals and molecules, whose runs had their own cutoff and k-meshes, with no correction. The electrons' responses are plain r²SCAN's. The spectrum is of independent electrons on a finer mesh, with the empty bands raised by HSE06's shift. Tauc's line is fitted where α is 30,000 to 200,000 per cm, and no gap is given where it ends well below the cells' lowest transitions. The index is at 633 nm, from ε∞ in a finite field, with that spectrum's dispersion.", "check_against_measurements": {"summary": "Against measurements on dense films and bulk glasses of oxides and oxynitrides, this method's mean error, and its root-mean-square error in a change, were: density 1% low and 5% (45 cases); Young's modulus 18% low and 21% (29 cases); index 1% high and 3% (34 cases); dielectric constant κ 3% low and 37% (76 cases); Tauc gap 13% low and 23% (31 cases, and 1 with no value). Over amorphous materials of all sorts, they were 1% high and 2% for 50 bond lengths, and 1% high and 13% for 53 coordination numbers. No formation energy or thermal conductivity was compared.", "properties": {"density": {"bar": "met", "least_change_taken_as_resolved": "12%"}, "Young's modulus": {"bar": "missed, with an error in a change of 21% (23% among films), against a bar of 11% and 64% for predicting no change", "least_change_taken_as_resolved": "26%"}, "refractive index": {"bar": "missed, with an error in a change of 4.1% among films, against a bar of 3.5% and 19% for predicting no change", "least_change_taken_as_resolved": "7%"}, "dielectric constant κ": {"bar": "missed, with an error in a change of 37% (45% among films), against a bar of 15% and 90% for predicting no change", "least_change_taken_as_resolved": "57%"}, "Tauc gap": {"bar": "missed, with an error in a change of 23%, against a bar of 9% and 39% for predicting no change", "least_change_taken_as_resolved": "26%"}, "mean bond length": {"bar": "missed, with an error in a change of 2.7% among films, against a bar of 2% and 22% for predicting no change", "least_change_taken_as_resolved": "4%"}, "mean coordination number": {"bar": "missed, with an error in a change of 13% (15% among films), against a bar of 10% and 69% for predicting no change", "least_change_taken_as_resolved": "17%"}}}, "atoms_in_the_cell": {"Hf": 5, "La": 6, "O": 69, "Ta": 20}, "density_g_per_cm3": 7.723, "youngs_modulus_gpa": 95.504, "mean_coordination": 6.387, "mean_bond_length_angstrom": 2.129, "formation_energy_ev_per_atom": -3.303, "static_dielectric_constant": 20.971, "refractive_index": 2.082, "tauc_gap_ev": 4.783, "bulk_modulus_gpa": 77.515, "shear_modulus_gpa": 36.884, "electronic_dielectric_constant": 4.178, "hse06_gap_between_levels_at_gamma_ev": 4.709, "failures": [], "structure_from_the_learned_potential": {"cubic_cell_side_angstrom": 11.198, "positions_angstrom": {"Hf": [[5.398, 10.308, 3.683], [10.799, 3.279, 5.984], [6.011, 1.163, 8.256], [1.581, 1.627, 11.148], [5.048, 1.952, 0.949]], "La": [[1.727, 7.633, 2.808], [7.328, 5.038, 0.071], [10.545, 11.097, 8.562], [0.18, 4.388, 9.404], [8.547, 9.136, 3.164], [9.616, 2.543, 2.391]], "O": [[0.721, 1.739, 9.228], [4.139, 8.66, 2.992], [1.094, 9.655, 2.11], [10.334, 9.245, 4.752], [0.38, 9.867, 6.787], [0.479, 5.213, 2.372], [2.987, 2.863, 1.294], [3.26, 7.712, 0.808], [10.897, 7.194, 7.394], [2.37, 5.448, 11.091], [9.865, 4.356, 4.451], [1.263, 3.707, 7.34], [7.206, 11.013, 4.177], [7.806, 5.697, 8.884], [9.404, 1.033, 0.354], [9.188, 0.044, 6.056], [3.128, 8.595, 7.292], [4.268, 6.663, 9.518], [5.379, 6.992, 6.748], [9.416, 8.553, 9.395], [0.54, 3.45, 0.376], [3.046, 2.303, 6.241], [7.132, 2.591, 0.636], [5.581, 6.29, 1.537], [0.665, 7.84, 11.045], [5.068, 3.991, 10.681], [3.115, 5.502, 2.549], [0.616, 10.998, 10.808], [10.55, 1.879, 4.472], [6.449, 9.238, 2.17], [1.237, 3.908, 4.783], [0.636, 1.305, 1.716], [6.824, 2.993, 8.733], [5.279, 9.19, 11.062], [5.9, 0.835, 10.501], [8.221, 7.539, 6.901], [5.519, 3.55, 2.213], [4.145, 4.134, 4.618], [1.972, 6.448, 8.798], [9.104, 3.299, 9.907], [8.527, 6.877, 4.186], [5.212, 10.473, 8.453], [8.017, 7.273, 0.459], [9.869, 4.759, 7.533], [6.511, 8.616, 4.778], [6.06, 5.975, 4.123], [7.883, 2.387, 3.856], [2.476, 3.277, 9.662], [1.902, 8.537, 5.087], [6.305, 1.404, 6.314], [7.187, 5.003, 6.318], [10.254, 7.388, 2.032], [3.937, 4.675, 7.784], [4.135, 1.767, 8.557], [8.913, 4.851, 1.919], [1.579, 11.113, 4.835], [10.019, 6.187, 10.135], [5.055, 0.58, 2.346], [2.652, 6.104, 6.083], [3.428, 0.709, 11.103], [8.796, 2.668, 6.56], [0.177, 1.367, 6.714], [4.213, 10.496, 5.326], [2.383, 0.047, 7.713], [8.091, 0.623, 8.893], [9.595, 9.591, 0.797], [10.048, 11.093, 3.109], [0.07, 6.753, 4.48], [2.885, 9.347, 9.855]], "Ta": [[3.682, 6.832, 7.496], [9.261, 6.98, 8.377], [9.835, 5.792, 3.291], [9.752, 7.764, 0.165], [10.901, 0.098, 5.092], [5.094, 8.103, 1.46], [8.142, 1.778, 10.435], [2.329, 7.604, 10.33], [2.614, 10.141, 6.158], [2.338, 1.946, 7.953], [3.753, 4.731, 9.674], [1.869, 4.41, 1.412], [0.192, 8.102, 5.795], [4.889, 4.984, 3.102], [7.852, 1.267, 5.29], [7.991, 4.111, 7.665], [11.068, 10.771, 1.382], [4.423, 10.519, 10.107], [2.698, 4.15, 5.828], [6.909, 6.988, 5.536]]}}, "structure_relaxed_by_dft": {"cubic_cell_side_angstrom": 11.151, "positions_angstrom": {"Hf": [[5.464, 10.265, 3.669], [10.703, 3.245, 5.982], [5.987, 1.136, 8.168], [1.556, 1.639, 11.077], [5.01, 1.939, 0.949]], "La": [[1.75, 7.657, 2.702], [7.325, 5.027, 0.073], [10.438, 11.033, 8.448], [0.159, 4.388, 9.378], [8.583, 9.065, 3.231], [9.468, 2.548, 2.394]], "O": [[0.665, 1.745, 9.167], [4.199, 8.655, 2.934], [1.187, 9.699, 2.064], [10.491, 9.111, 4.705], [0.472, 9.78, 6.714], [0.465, 5.206, 2.351], [2.953, 2.818, 1.288], [3.328, 7.665, 0.772], [10.846, 7.168, 7.358], [2.372, 5.41, 11.034], [9.828, 4.291, 4.424], [1.194, 3.701, 7.304], [7.299, 10.965, 4.155], [7.74, 5.685, 8.883], [9.335, 1.021, 0.361], [9.221, 11.059, 6.143], [3.036, 8.568, 7.265], [4.212, 6.628, 9.425], [5.224, 6.92, 6.578], [9.432, 8.537, 9.371], [0.527, 3.455, 0.355], [3.032, 2.338, 6.196], [7.102, 2.603, 0.684], [5.574, 6.225, 1.504], [0.669, 7.78, 11.114], [5.04, 3.972, 10.656], [3.109, 5.494, 2.509], [0.607, 10.962, 10.746], [10.131, 1.766, 4.589], [6.527, 9.202, 2.151], [1.194, 3.771, 4.718], [0.584, 1.353, 1.705], [6.733, 2.973, 8.714], [5.293, 9.196, 10.998], [5.905, 0.858, 10.443], [8.1, 7.531, 6.944], [5.428, 3.468, 2.278], [4.103, 4.33, 4.673], [1.888, 6.44, 8.794], [9.0, 3.294, 9.846], [8.551, 6.835, 4.272], [5.197, 10.411, 8.381], [7.924, 7.297, 0.445], [9.79, 4.794, 7.512], [6.501, 8.583, 4.753], [6.152, 5.932, 4.042], [7.719, 2.432, 3.85], [2.451, 3.231, 9.617], [2.071, 8.54, 4.957], [6.388, 1.371, 6.263], [7.122, 4.982, 6.324], [10.164, 7.368, 2.051], [3.823, 4.669, 7.71], [4.11, 1.747, 8.491], [8.882, 4.842, 1.917], [1.605, 11.123, 4.791], [9.934, 6.164, 10.13], [5.08, 0.548, 2.307], [2.346, 6.132, 6.136], [3.417, 0.731, 11.039], [8.778, 2.633, 6.65], [0.265, 1.361, 6.641], [4.288, 10.499, 5.306], [2.395, 0.04, 7.675], [8.045, 0.595, 8.853], [9.548, 9.569, 0.827], [10.076, 10.989, 3.143], [0.142, 6.687, 4.441], [2.858, 9.325, 9.824]], "Ta": [[3.582, 6.802, 7.453], [9.224, 6.956, 8.332], [9.828, 5.776, 3.304], [9.684, 7.756, 0.173], [10.867, 11.137, 5.072], [5.179, 8.081, 1.427], [8.05, 1.747, 10.401], [2.314, 7.581, 10.308], [2.659, 10.136, 6.081], [2.288, 1.934, 7.891], [3.722, 4.686, 9.63], [1.861, 4.383, 1.42], [0.43, 7.968, 5.786], [4.893, 4.99, 3.072], [7.96, 1.282, 5.249], [7.917, 4.101, 7.693], [11.033, 10.749, 1.365], [4.396, 10.495, 10.038], [2.613, 4.168, 5.801], [6.871, 6.942, 5.517]]}}, "run_times": ["melt and quench on the learned potential PET-MAD-S 1.6 (with VASP's single points, to correct its pressure), 6 runs (99 to 100 atoms): 5,698 to 8,723 s each on 4 vCPUs (AMD EPYC).", "r²SCAN+rVV10 relaxation in VASP, 6 runs (99 to 100 atoms): 891 to 5,608 s each on 16 vCPUs (AMD EPYC, Intel Xeon).", "r²SCAN response to a field in VASP, 4 runs (99 to 100 atoms): 1,608 to 4,561 s each on 16 vCPUs (AMD EPYC).", "r²SCAN+rVV10 force constants in VASP, 4 runs (99 to 100 atoms): 420 to 1,347 s each on 16 vCPUs (AMD EPYC, Intel Xeon).", "r²SCAN+rVV10 elastic constants in VASP, 6 runs (99 to 100 atoms): 827 to 1,986 s each on 16 vCPUs (AMD EPYC).", "HSE06 levels in VASP, 4 runs (99 to 100 atoms): 250 to 688 s each on 16 vCPUs (AMD EPYC).", "r²SCAN optical spectrum in VASP, 4 runs (99 to 100 atoms): 617 to 1,456 s each on 16 vCPUs (AMD EPYC, Intel Xeon)."]}